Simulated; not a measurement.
{"formula": "AcRePO", "space_group": "P4/nmm", "property": "band gap", "method": {"name": "HSE06, without phonons or spin–orbit coupling, but for the values that name the coupling", "program": "dft", "known_error": "In our tests HSE06 closed several narrow gaps, of up to 0.3 eV, and an optical one of 0.75 eV. A zero can also be false where the real crystal has a lower symmetry."}, "notes": ["The calculation keeps the crystal's symmetry, so it could miss a gap that needs orbitals or charges to order, or atoms to pair."], "values": {"band_gap_eV": 0.0, "band_gap_with_spin_orbit_eV": 0.0}, "structure": {"origin_choice": 2, "cell": {"a": 4.029, "c": 9.282}, "sites": [["Ac", "2c", 0.25, 0.25, 0.3536], ["Re", "2a", 0.75, 0.25, 0], ["P", "2c", 0.25, 0.25, 0.8572], ["O", "2b", 0.75, 0.25, 0.5]], "relaxed_in": "r²SCAN", "starting_structure": "a calculated one from the Open Quantum Materials Database"}, "ground_state": {"method": "r²SCAN", "program": "dft", "energy_above_hull_meV_per_atom": 17, "band_gap_eV": 0.0, "band_gap_with_spin_orbit_eV": 0.0, "magnetic_order": "none"}, "notes_on_the_results": {"notes": ["When HSE06 is made self-consistent with spin–orbit coupling, there is still no gap."]}, "run_times": {"this_property": ["HSE06 single point with band energies (8 atoms, 147 k-points, bands at 8 k-points): 60 s on 16 vCPUs (Intel Xeon).", "HSE06 single point (8 atoms, 147 k-points): 33 s on 16 vCPUs (Intel Xeon).", "r²SCAN+SOC single point with band energies (8 atoms, 192 k-points, with a search for the band edges over many further k-points): 2.0 min on 16 vCPUs (Intel Xeon).", "HSE06+SOC single point with band energies (8 atoms, 147 k-points, bands at 4 k-points): 2.8 h on 32 vCPUs (Intel Xeon).", "Together these used 89 vCPU-hours."]}}